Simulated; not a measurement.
{"property": "binding energies and charge levels of a defect pair", "host": "zinc-blende InP", "formula": "InP", "space_group": "F-43m", "defect": "Sn on a site of In next to Zn on a site of In", "symbol": "Sn_In–Zn_In", "method": "The defects' values and the gaps are calculated by DFT, and not measured. The main ones are the hybrid HSE06's, with r²SCAN's beside them where those were obtained. The program is the DFT code, a plane-wave PAW code, at 420 eV, with one mean-value k-point in each supercell. In every functional the cell is held at r²SCAN's lattice, and the host's sites and the distances between them are r²SCAN's. At each charge r²SCAN relaxed many starts in the small cell (sites, bonds made or broken, spins and random moves), and the best of those in the main cell. HSE06 then relaxed the best few at the charges that might be stable, with further starts where a carrier might settle on one atom. In the main cell the lowest states' energies add r²SCAN's change from that k-point to a 2×2×2 mesh. Charged cells have Kumagai and Oba's correction (Phys. Rev. B 89, 195205), by our own code, with the static permittivity. Band edges are the perfect crystal's in the same functional, a hybrid's from a coarse mesh plus r²SCAN's change to a fine one, and they aren't shifted to the measured gap. As a check of the size, r²SCAN's lowest structures were relaxed again in the large cell. There is no spin–orbit coupling, dispersion term or vibrational energy. Each run's spin is collinear and fixed. Open shells with no net spin were tried only on dangling bonds in a covalent crystal, or where some moments had turned over by themselves. Holes on separate anions were mostly tried only with parallel spins, so their net spin is undecided.", "known_error": "Against 60 measured levels of pairs, most of them in Si and none a deep one in an oxide, this method's HSE06 missed by 0.09 eV on average and by at most 0.42, so close levels or spins may be in the wrong order, and 14 of the 60 came out metastable or at or beyond a band's edge. Against 18 measured binding energies HSE06 missed by 0.21 eV on average and by at most 0.74, nearly always binding too strongly. Other functionals' values weren't checked against measurements. Levels in wide-gap oxides and nitrides are probably less sure, since they move with the share of exact exchange. The large cell moved about 95% of r²SCAN's levels and bindings by 0.09 eV or less, though it tends to move a layered host's further. Searching 61 defects again, with three times the random moves, found a lower state in HSE06 for 5 of them, by 0.2 to 0.5 eV, and at 7 of 183 stable charges.", "definitions": "The two parts are nearest neighbours of their kinds of site, and an interstitial lies beside its partner or on an atom beside it. A binding energy is the separate parts' energy less the pair's, so it's positive where they attract. At a fixed charge the parts share it in the cheapest way that their counted states allow, which may leave a hole (h⁺) or an electron (e⁻) to the crystal. At a given Fermi level each has its own stable charge, and electrons come and go at that level. A neutral defect is the lowest of its neutral state and its charged ones with their carriers given to the crystal, at the band's edge or self-trapped. Each charge has the lowest sites, shape and spin that were found for it, so a level may join states on unlike sites. Levels are thermodynamic. Stable charges, structures and unlabelled values are HSE06's. A level at or just beyond an edge is of a localised state, and may lie inside the real gap, above all where HSE06's is too narrow. Another functional's values are for the same charges, from its own valence band, and may lie outside its own gap. They're left out where no such state was obtained in it, or its lowest isn't counted. A state isn't counted if a carrier has over 30% of its weight spread on the far half of the atoms, so shallow, hydrogen-like levels are missing, and such a donor or acceptor shows as charged across the gap. Nor is one in which the host breaks down at an extreme charge, by joining its anions with more holes than the parts bring or by further atoms leaving their sites, though most that have a milder charge's shape do count, as do most pairs with v_O at +2. Such states weren't searched in full. A state's energy is its cell's less the perfect cell's, with its electrons exchanged at the valence band's top and no reservoir for its atoms. Its nearest atoms are in Å from its middle. An atom's moment is the spin in its share of the cell, which can be a neighbour's dangling bond's. A small v is a vacancy.", "notes_with_values_in_HSE06_unless_they_name_another_method": [], "band_gap_eV": {"HSE06": 1.35, "r2SCAN": 1.03}, "binding_energies": {"at_fixed_charge": [{"reaction": "Sn_In(+1) + Zn_In(-1) → Sn_In–Zn_In(0)", "binding_eV": {"HSE06": 0.3, "r2SCAN": 0.29, "r2SCAN_in_the_large_cell": 0.28}}], "by_fermi_level_in_HSE06": [{"fermi_level": "the valence band's top", "reaction": "Sn_In(+1) + Zn_In(-1) → Sn_In–Zn_In(0)", "binding_eV": {"HSE06": 0.3}}, {"fermi_level": "mid-gap", "reaction": "Sn_In(+1) + Zn_In(-1) → Sn_In–Zn_In(0)", "binding_eV": {"HSE06": 0.3}}, {"fermi_level": "the conduction band's bottom", "reaction": "Sn_In(+1) + Zn_In(-1) → Sn_In–Zn_In(0)", "binding_eV": {"HSE06": 0.3}}], "between_neutral_defects_in_HSE06": {"binding_eV": {"HSE06": 1.65}, "with_their_carriers_in_the_crystal": ["Sn_In(+1)", "Zn_In(-1)"]}, "further_apart_in_r2SCAN": {"charge": 0, "about": "Some pairings beyond nearest neighbours, on the nearest pair's kinds of site, each relaxed once at its spin, with no search. A negative energy means that it's bound more strongly.", "pairings": [{"sites_apart_Å": 5.91, "energy_above_the_nearest_pair_eV": {"r2SCAN": 0.08}}]}}, "stable_charges_in_HSE06": [0], "charge_transition_levels": [], "parts_alone": {"Sn_In": {"stable_charges_in_HSE06": [1], "charge_transition_levels": []}, "Zn_In": {"stable_charges_in_HSE06": [-1], "charge_transition_levels": []}}, "states": [{"method": "HSE06, with r²SCAN's change to the finer mesh in its energy", "charge": 0, "stable_for_fermi_levels_eV": [0.0, 1.35], "net_spin_μB": 0, "structure": "One Sn lies on a 4-fold site of In, with 4 P at 2.52 to 2.55 Å. One Zn lies on a 4-fold site of In, with 4 P at 2.41 to 2.47 Å. Those two atoms are 4.14 Å apart.", "energy_eV": {"HSE06": 1856.747}, "of_which_Kumagai_Oba_correction_eV": 0, "nearest_atoms": ["Sn -0.03 -1.46 1.46", "Zn 0.03 1.46 -1.46", "P 1.40 0.05 -2.87", "P 1.40 2.87 -0.05", "P -1.41 2.84 -2.84", "P -1.40 0.04 -0.04", "P 1.46 -0.03 2.95", "P 1.46 -2.95 0.03", "P -1.46 -2.95 2.95"]}], "search": {"charges_tried": [-2, -1, 0, 1, 2], "r2SCAN_relaxations_in_the_small_cell": 199, "r2SCAN_relaxations_in_the_main_cell": 11, "HSE06_relaxations": 1}, "host_crystal": {"lattice": "relaxed in r²SCAN", "primitive_cell_Å": ["2.9536 -2.9536 0.0000", "-2.9536 0.0000 -2.9536", "2.9536 2.9536 0.0000"], "atoms_Å": ["In 0.0000 0.0000 0.0000", "P 1.4768 -1.4768 -1.4768"], "static_permittivity_in_r2SCAN_xx_yy_zz": [12.7, 12.7, 12.7], "supercells": {"small": {"atoms": 64, "nearest_image_Å": 11.8}, "main": {"atoms": 216, "nearest_image_Å": 17.7, "matrix": [[-3, -6, -3], [-3, 0, 3], [-3, 0, -3]], "k_point": [0.23, -0.23, -0.25]}, "large": {"atoms": 512, "nearest_image_Å": 23.6}}}, "run_times": ["search of many r²SCAN relaxations, four at a time, in the small cell, 9 runs (64 atoms): 521 to 1,930 s each on 16 vCPUs (AMD EPYC).", "r²SCAN relaxation, in the main cell, 13 runs: 4 to 15 s each on one H100.", "HSE06 band edges, in the primitive cell (2 atoms): 10 s on 32 vCPUs (AMD EPYC).", "r²SCAN band edges, in the primitive cell, 2 runs (2 atoms): 5 to 24 s each on 32 vCPUs (AMD EPYC).", "HSE06 relaxation, in the main cell, 2 runs: 12 to 14 s each on one H100.", "r²SCAN single point, in the main cell on 2×2×2 k-points, 6 runs: 8 to 9 s each on one H100.", "r²SCAN single point, in the main cell: 4 s on one H100.", "r²SCAN relaxation, in the large cell, 2 runs: 12 to 16 s each on one H100."]}